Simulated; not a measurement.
{"film": "Mo", "face": "Mo(321)", "precursor": "MoCp(CO)2(NO)", "co_reactants": ["O3", "H2"], "abbreviations": {"CpH": "cyclopentadiene, C5H6", "Cp": "cyclopentadienyl, C5H5"}, "about": "A calculated cycle of thermal atomic layer deposition (ALD), in growth on one face of the film itself, so it says nothing of nucleation on another material. Its values are calculated, and use a measurement only where they say so. The precursor and the process may never have been tried, and volatility wasn't calculated. * marks an adsorbed species, (g) a gas and (s) a solid. Formulas show which atoms are joined, and no multiple bonds.", "caveat": "In rev-vdW-DF2's tests of this slab with Cl, CO and an adatom, a finer k-mesh than the energies' moved an energy of adsorption by up to 0.02 eV (0.9%), a wider cell (where the site was the same) by 0.010 eV (0.5%), and more held layers by 0.007 eV (0.4%), where the percentages are of those energies' mean size.", "series": ["Thermal ALD on Mo(321) with O3 and then H2, in which the metal's precursor changes", "Thermal ALD on Mo(321) from MoCp(CO)2(NO), in which the co-reactant changes", "Thermal ALD from MoCp(CO)2(NO) and O3 and then H2, in which the film or its face changes"], "conditions": "MoCp(CO)2(NO) at 10 Pa for 2 s, then O3 at 100 Pa for 10 s, then H2 at 100 Pa for 10 s, each followed by 5 s in vacuum.", "method": {"slab": "The slab was cut from the crystal at rev-vdW-DF2's lattice (a = 3.149 Å), and is 8.2 Å thick, with its lowest 45% of atoms held. It has narrow (110) terraces, between close-packed steps.", "dft": "Plane-wave PAW DFT in our DFT code. Each adsorbed fragment and each step was calculated alone on a slab about 11 to 14 Å wide. Learned potentials proposed poses and paths, and rev-vdW-DF2 gave the structures and the adsorbates' harmonic vibrations. r²SCAN+rVV10, optB88-vdW and RPBE are single points on those. optB88-vdW is close kin to rev-vdW-DF2, so their agreement shows little. RPBE has no dispersion, and can leave a molecule unbound on those structures, which acts as a false barrier to its landing, so its kinetics means little for bulky precursors.", "network": "The steps were listed by rule: the loss of each ligand, the scissions of small fragments, chosen transfers of H and of ligands, and the ways to volatile products. A step outside that list may be faster. A metal complex or silane that any of our cycles doses is taken only in the pose in which it lands, even where a step makes it on the face. Some have a form that is lower by 0.2 to about 2 eV, so such a step can be far too slow. A larger ligand breaks down only by the one or two routes that a rough search with the learned potential PET-MAD found easiest, and takes H in one order. That choice matters: for one Ru precursor, adding other cycles' carbon fragments cut the growth 7 to 600 times, and the precursor's own deposition thousands of times.", "rates": "Harmonic transition-state theory, on the adsorbates' own modes less a saddle's lowest, with those under 50 cm⁻¹ raised to that, and ideal gases with their full entropy. There's no tunnelling, and equivalent paths count once. Diffusion and a molecule's landing in its adsorbed state are assumed to have no barrier. An atom joins or leaves a solid, with no barrier, as a bare adatom. On a flat face a lone one usually lies well above the solid, so the last ligand may leave more easily at a real step or island. A metal atom can also do so with one of the face's O, as at a kink, and in a further run with one halogen. Either can give etching, which may or may not be real. Where DFT's layers of a compound film's own elements, or of Al or Zn, gather into islands, atoms also pass straight between those and the solids, which can speed etching as well as growth, though a step's values are a lone adatom's. Other atoms first have to leave theirs.", "simulation": "Our own mean-field rate equations, with 15 sites a nm² and nothing fitted to measurements, ran from the clean face for up to 100 cycles. Residues can go on building up for thousands, so even a growth that isn't marked as still changing may later fall, or stop. By-products never return, one with a metal, Si or B but no C or H leaves no faster than its vapour pressure in that functional allows (where it isn't also a reactant, and the calculated solids and 100 Pa of O2 can make it up; RPBE's is often many powers of ten above the others', and can give false etching), and the face keeps its structure. In a cycle, residues stay on top and block the face, and a solid that their chemical potentials favour is only noted. The precursor was also run by itself, on the steps that all its cycles on this face share, and once more with its metal's carbides, nitrides, oxides and phosphides free to grow and one atomic layer of the film within reach. Any carbon of its own can also become graphite, with no barrier, in a third such run, and in no other. In those three its own O, and its N except on a nitride, are crowded as its other fragments are. No other solid has a surface of its own, so the model can miss the growth of an oxide that ends a real window. The cycles ended sooner only where they repeated exactly, or were very slow to integrate. Any others are marked as still changing if their deposit varied by over 5% plus 0.005 atoms a nm² in the last 30, unless they swing. A swing's mean can depend on the time steps. Bare foreign adatoms that are under 1e-20 a site name no solid, unless the face also holds islands of them, or bare carbon chains.", "crowding": "A fragment's binding weakens as in DFT's layers of it, or of one with the same two or more atoms other than H, and steeply beyond the densest, which a small cell can make too sharp for a large ligand. Any other, and NH3, is raised by the layer's spreading pressure times its van der Waals footprint, and if it's volatile by at most its binding. Any attraction in DFT's layers is left out, unless single atoms gather into islands. A gas with a calculated vapour pressure counts as volatile above 1e-4 Pa, a sharp switch that can itself start or stop the growth. Only this cycle's own layers lend their curves, so another cycle on this face may crowd the same fragment differently. A molecule that may lie on top of the layer takes almost no room, so one that evaporates slowly can pile up past a layer. A metal complex's saddle is raised as its reactants are, and any other by the mean of its two sides. There are no hydrogen bonds between unlike species, so NH3 and H2O are hindered too much. In 5678 of our rev-vdW-DF2 calculations of a fragment or a saddle in a layer of another, made after this rule was chosen, the mean rise was 0.52 eV, and 0.80 eV by this rule, whose mean error was 0.50 eV (77% of the rises' mean size). 40% of those layers were of O, CO, Cl or F, and 75% on pure metals. A full layer can jam, since a step's products need their whole size in it, which can give a false lack of growth. Growth can be very sensitive to those sizes: making one residue 7% smaller cut one cycle's a hundredfold, and giving fragments that differ only in H their own sizes, in place of one, moved some onsets by over 200 K, in several functionals alike. The model also assumes that H crowds only H, that bare metal atoms crowd only each other, that a co-reactant's own O, N, halogen, Si, B, Al or Zn species crowd only each other (but for O beside a halide or oxide precursor), and that all the rest crowd each other. In DFT's layers those groups do crowd each other. The assumption stands in for a real layer's defects and for reactions on top of it, so the groups' amounts can add up to more than a real face holds. One further run has a single group. Where a layer was calculated in two cells, and its lone fragment binds more strongly in the wider one than in the narrower, that gain is left out, as is any smaller repulsion."}, "checks_against_measurements": ["This model missed our pass mark against published processes (70% of each outcome right, and temperatures within 50 K, better than guessing their median and 75% in order). So did an earlier version, whose cases guided its changes. It ran at its own doses, on flat faces, and is fitted to no case, but wasn't built blind to any. Growth counted, self-limited or not, at any temperature that the paper tried, unless one foreign solid stayed favoured. The figures are rev-vdW-DF2's. Its new cases are too few for a pass. Of 6 processes that grew the metal, it grew it in 3, but all of those are just old cases with one more dose. In 6 that grew an oxide or a nitride, it grew no metal, but nothing else either. For 7 precursors, its temperatures of decomposition were a mean 219 K from the published ones (42% of the absolute temperature; +162 K with its sign), or 120 K (23%; +40 K) if their carbon can become graphite, against 85 K for guessing their median. Many of the published ones are only upper bounds, and one is disputed. On the old cases, which are no test of the changes, it grew the metal in 19 of the 24 that did (RPBE in 4, and rev-vdW-DF2 in 2 if every adsorbate crowds every other), and wrongly in 3 of the 11 that didn't. It was off by 78 K (16%; +58 K) in 18 lowest reported temperatures of growth, against 47 K for guessing, and by 267 K (50%; +255 K) in 8 of decomposition, or 126 K (24%; +37 K) with graphite, against 86 K. Temperatures outside 50 to 650 °C count as those ends, and without graphite 9 of the 15 precursors didn't decompose below 650 °C. Most of the processes that grew the metal burn the ligands of Ru, Rh or Ir, and none confirms the model's growth from a chloride, or of a silicide or an aluminide.", "Against the tabulated enthalpies of 26 whole reactions of 12 precursors (halides, carbonyls and RuO₄), for each molecule of precursor, the mean absolute error was 1.57 eV (47% of the mean size) in rev-vdW-DF2, 1.59 (47%) in r²SCAN+rVV10, 1.94 (57%) in optB88-vdW and 1.76 (52%) in RPBE. Every one was too far uphill in every method, so the methods' spread doesn't show this error. VASP repeated three of them in all but RPBE, and was a further 0.05 to 0.36 eV uphill (2% to 13% of the error). In rev-vdW-DF2, 93 differences between them of over 0.3 eV (5.1 on average) were 15% off, and 95% had the right sign. So rev-vdW-DF2 missed our pass mark (0.5 eV and 15%). For 3 that burn two precursors' ligands, the mean absolute error was 5.53 eV (8.9% of the mean size) in rev-vdW-DF2, 4.46 (7.1%) in r²SCAN+rVV10, 5.67 (9.1%) in optB88-vdW and 4.88 (7.8%) in RPBE. So rev-vdW-DF2 missed our pass mark (the same).", "Against 15 barriers of small molecules on Ru, Rh, Ir and NiAl, derived from measurements (three are those of functionals that match molecular beams, one of them RPBE), the mean absolute error was 0.41 eV (46% of the mean size) in rev-vdW-DF2, 0.50 (55%) in r²SCAN+rVV10, 0.35 (39%) in optB88-vdW and 0.16 (18%) in RPBE. On average rev-vdW-DF2 put the 7 from the gas 0.56 eV (77%) too low, the 5 splittings on the surface 0.29 eV (31%) too low and the 3 recombinations 0.28 eV (22%) too high. In rev-vdW-DF2, 29 differences between them of over 0.2 eV (0.87 on average) were 58% off, and 86% had the right sign. So rev-vdW-DF2 missed our pass mark (0.2 eV and 25%, with differences under 50% off and 85% right in sign). RPBE met it. Trends between faces are barely tested. No measured case had a halogen, a precursor or a large ligand, or was on Mo or a silicide.", "Against 9 binding energies of H, O and small molecules on Ru, Rh and Ir, derived from measurements, the mean absolute error was 0.33 eV (29% of the mean size) in rev-vdW-DF2, 0.49 (43%) in r²SCAN+rVV10, 0.33 (29%) in optB88-vdW and 0.29 (25%) in RPBE. In rev-vdW-DF2, all of them were too strong. RPBE's error is mostly that of NH₃ and two alkanes, which it binds too weakly or not at all. In rev-vdW-DF2, 7 differences between them of over 0.2 eV (0.61 on average) were 25% off, and 100% had the right sign. So rev-vdW-DF2 missed our pass mark (0.2 eV and 25%, with differences under 50% off and 85% right in sign). Trends between faces are barely tested. No measured case had a halogen, a precursor or a large ligand, or was on Mo or a compound."], "this_network": {"fragments": 85, "steps": {"with a saddle": 140, "with no saddle on their lowest proposed path": 3, "with an estimated top": 6, "dropped, since a fragment of theirs falls apart by itself": 1}, "layers": 19}, "how_steps_are_given": "Each functional's list is the reaction energy and the barrier (electronic, in eV), and log10 of the rate constant per second at 200, 300 and 400 °C. All are for the bare face, and count from reactants that lie apart, so crowding changes them. A rate is the constant times each reactant's coverage, and a landing's is for one site at its dose's pressure. The bonds and the prefactor are rev-vdW-DF2's, and the prefactor goes with the electronic barrier at 300 °C. The lists of fastest steps rank only scissions, chosen transfers and desorption, and not additions or most other reverse steps, which may be faster.", "cycle": {"simulation": "rev-vdW-DF2's at 350 °C", "outcome": "self-limited growth", "its last cycle's balance for each Mo atom, to two figures, without traces but with side reactions, which an endless supply of gas can make huge": "MoCp(CO)2(NO)(g) + 3.2e+06 O3(g) → Mo(s) + 3.2 CO2(g) + 0.38 HCN(g) + 3.5 CO(g) + 2 H2(g) + 0.31 N2(g) + 4.9e+06 O2(g) + 0.3 H2O(g)", "doubt": "For its gases to leave at 350 °C, the model's crowding has to weaken their binding: O2's by at least 1.6 eV. On a real face they may stay, or react in another way.", "route": "One closed route along that cycle's net flows, for one unit of Mo. Others run beside it, so its net reaction needn't be the balance. On balance this route takes up no H2.", "net": {"reaction": "MoCp(CO)2(NO)(g) + 2 O3(g) → Mo(s) + 3 CO2(g) + HCN(g) + 3 CO(g) + 2 H2(g)", "electronic energy, and free energy at 200, 300 and 400 °C with each gas at 1 bar, in eV": {"rev-vdW-DF2": [-11.54, -16.02, -16.85, -17.67], "r²SCAN+rVV10": [-12.18, -16.66, -17.49, -18.32], "optB88-vdW": [-11.85, -16.33, -17.16, -17.99], "RPBE": [-12.2, -16.68, -17.51, -18.34]}, "agreement": "The functionals agree on the sign at 300 °C, where they differ by up to 0.66 eV, or 4% of its mean size.", "by_other_methods": {"about": "Enthalpy at 298 K, partly from measurement. The gases and the solid's free atoms are in each method, in Gaussians, with rev-vdW-DF2's vibrations. The atoms condense by their elements' measured enthalpies of sublimation (CRC Handbook, 2000), and a compound forms from its elements in rev-vdW-DF2. It has no spin–orbit coupling, whose lowering of a heavy atom would put deposition further downhill. No rate or simulation uses it. Against the tabulated enthalpies of 12 reductions of gaseous halides and oxides by H₂, the mean absolute error was 0.46 eV (20% of the mean size) in ωB97M-V, 0.55 (23%) in ωB97M(2) and 0.35 (15%) in CCSD(T). So ωB97M-V missed our pass mark (0.5 eV and 15%). On the 26 reactions by which the slabs' methods were checked, the mean absolute error was 0.72 eV (21% of the mean size) in ωB97M-V, 0.85 (25%) in ωB97M(2) and 0.32 (9.4%) in CCSD(T). On the 3 that burn ligands, the mean absolute error was 1.68 eV (2.7% of the mean size) in ωB97M-V, 1.68 (2.7%) in ωB97M(2) and 0.32 (2.1%) in CCSD(T) (on the 1 that gave a value). No scored case had Rh or Ir.", "enthalpy_at_25_°C_eV": {"CCSD(T)": -15.19, "ωB97M-V": -16.19, "ωB97M(2)": -15.17}}}, "doses": [{"dose": "MoCp(CO)2(NO)", "sum": "MoCp(CO)2(NO)(g) → Mo(s) + HCN(g) + 3 CO(g) + 2 H2(g) + 3/2 C2*", "steps": [{"step": "MoCp(CO)2(NO)(g) → MoCp(CO)2(NO)*", "rev-vdW-DF2": [-6.31, 0.0, 3.7, 3.7, 3.6], "r²SCAN+rVV10": [-7.08, 0.0, 3.7, 3.7, 3.6], "optB88-vdW": [-6.07, 0.0, 3.7, 3.7, 3.6], "RPBE": [-3.28, 0.0, 3.7, 3.7, 3.6]}, {"step": "MoCp(CO)2(NO)* → MoCp(CO)(NO)* + CO*", "rev-vdW-DF2": [-0.23, 0.49, 8.0, 8.9, 9.5], "r²SCAN+rVV10": [-0.27, 0.58, 7.1, 8.1, 8.9], "optB88-vdW": [-0.18, 0.49, 8.0, 8.9, 9.6], "RPBE": [-0.33, 0.47, 8.2, 9.1, 9.7], "bonds_at_the_saddle": "Mo–C 2.65 Å", "log10_prefactor": 13.2}, {"step": "MoCp(CO)(NO)* → MoCp(CO)* + NO*", "rev-vdW-DF2": [-0.29, 0.48, 8.0, 8.9, 9.5], "r²SCAN+rVV10": [-0.33, 0.46, 8.2, 9.0, 9.6], "optB88-vdW": [-0.28, 0.46, 8.2, 9.0, 9.6], "RPBE": [-0.56, 0.34, 9.4, 10.1, 10.5], "bonds_at_the_saddle": "Mo–N 2.73 Å", "log10_prefactor": 13.1}, {"step": "MoCp(CO)* → Mo(Cp)* + CO*", "rev-vdW-DF2": [0.47, 0.77, 6.1, 7.2, 8.0], "r²SCAN+rVV10": [0.53, 0.83, 5.4, 6.6, 7.5], "optB88-vdW": [0.65, 0.95, 4.2, 5.6, 6.7], "RPBE": [0.91, 1.31, 0.3, 2.4, 3.9], "bonds_at_the_saddle": "Mo–C 2.83 Å", "log10_prefactor": 13.9}, {"step": "Mo(Cp)* → Mo(cyclo[CCHCHCHCH])* + H*", "rev-vdW-DF2": [-0.52, 0.48, 9.5, 10.2, 10.7], "r²SCAN+rVV10": [-0.58, 0.54, 8.8, 9.7, 10.2], "optB88-vdW": [-0.55, 0.51, 9.2, 9.9, 10.5], "RPBE": [-0.54, 0.54, 8.9, 9.7, 10.3], "bonds_at_the_saddle": "C–H 1.61 Å", "log10_prefactor": 14.4}, {"step": "Mo(cyclo[CCHCHCHCH])* → Mo* + cyclo[CCHCHCHCH]*", "rev-vdW-DF2": [0.09, 0.52, 6.5, 7.6, 8.4], "r²SCAN+rVV10": [0.08, 0.54, 6.3, 7.5, 8.3], "optB88-vdW": [-0.08, 0.36, 8.2, 9.0, 9.6], "RPBE": [-0.39, 0.11, 10.9, 11.3, 11.5], "bonds_at_the_saddle": "Mo–C 2.69 Å", "log10_prefactor": 12.2}, {"step": "cyclo[CCHCHCHCH]* → CHCHCHCHC*", "rev-vdW-DF2": [-0.5, 1.06, 3.4, 5.1, 6.3], "r²SCAN+rVV10": [-0.57, 1.11, 2.9, 4.7, 6.0], "optB88-vdW": [-0.32, 1.24, 1.4, 3.5, 4.9], "RPBE": [0.07, 1.59, -2.3, 0.4, 2.3], "bonds_at_the_saddle": "C–C 1.92 Å", "log10_prefactor": 14.4}, {"step": "CHCHCHCHC* → CHCHC* + C2H2*", "rev-vdW-DF2": [-0.55, 0.79, 5.2, 6.6, 7.6], "r²SCAN+rVV10": [-0.65, 0.81, 5.0, 6.4, 7.4], "optB88-vdW": [-0.61, 0.78, 5.3, 6.7, 7.6], "RPBE": [-0.88, 0.73, 5.9, 7.2, 8.1], "bonds_at_the_saddle": "C–C 1.94 Å", "log10_prefactor": 13.6}, {"step": "CHCHC* → CHC* + CH*", "rev-vdW-DF2": [-0.34, 0.89, 4.5, 6.1, 7.2], "r²SCAN+rVV10": [-0.42, 0.95, 3.9, 5.5, 6.7], "optB88-vdW": [-0.24, 1.05, 2.9, 4.7, 6.0], "RPBE": [-0.14, 1.14, 2.0, 3.9, 5.4], "bonds_at_the_saddle": "C–C 1.87 Å", "log10_prefactor": 13.9}, {"step": "C2H2* → CHC* + H*", "rev-vdW-DF2": [-0.31, 0.71, 7.3, 8.4, 9.2], "r²SCAN+rVV10": [-0.37, 0.75, 6.9, 8.1, 8.9], "optB88-vdW": [-0.28, 0.79, 6.4, 7.7, 8.6], "RPBE": [-0.19, 0.89, 5.4, 6.8, 7.9], "bonds_at_the_saddle": "C–H 1.55 Å", "log10_prefactor": 14.6}, {"step": "CHC* → C2* + H*", "times": "2", "rev-vdW-DF2": [-0.21, 0.73, 6.6, 7.7, 8.6], "r²SCAN+rVV10": [-0.31, 0.73, 6.5, 7.7, 8.5], "optB88-vdW": [-0.24, 0.76, 6.2, 7.4, 8.3], "RPBE": [-0.24, 0.77, 6.1, 7.3, 8.2], "bonds_at_the_saddle": "C–H 1.43 Å", "log10_prefactor": 14.1}, {"step": "NO* → N* + O*", "note": "Its lowest proposed path had no saddle. Any further barrier is the height of a pose on that path over the lowest one.", "rev-vdW-DF2": [-3.27, 0.0, 13.0, 13.1, 13.1], "r²SCAN+rVV10": [-3.51, 0.0, 13.0, 13.1, 13.1], "optB88-vdW": [-3.3, 0.0, 13.0, 13.1, 13.1], "RPBE": [-3.1, 0.0, 12.9, 12.9, 12.9], "log10_prefactor": 13.1}, {"step": "C2* + O* → CCO*", "times": "1/2", "rev-vdW-DF2": [1.62, 1.89, -7.2, -3.7, -1.3], "r²SCAN+rVV10": [1.78, 2.08, -9.2, -5.4, -2.7], "optB88-vdW": [1.64, 1.9, -7.4, -3.8, -1.4], "RPBE": [1.56, 1.85, -6.9, -3.4, -1.0], "bonds_at_the_saddle": "C–O 1.71 Å", "log10_prefactor": 12.9}, {"step": "CCO* → CO* + C*", "times": "1/2", "rev-vdW-DF2": [0.04, 0.85, 4.3, 5.8, 6.9], "r²SCAN+rVV10": [0.06, 0.98, 2.9, 4.7, 6.0], "optB88-vdW": [0.04, 0.85, 4.3, 5.8, 6.9], "RPBE": [0.0, 0.85, 4.3, 5.9, 6.9], "bonds_at_the_saddle": "C–C 1.98 Å", "log10_prefactor": 13.3}, {"step": "CH* → C* + H*", "rev-vdW-DF2": [-0.18, 0.76, 6.0, 7.2, 8.1], "r²SCAN+rVV10": [-0.26, 0.78, 5.8, 7.1, 8.0], "optB88-vdW": [-0.19, 0.8, 5.6, 6.9, 7.9], "RPBE": [-0.2, 0.76, 6.0, 7.2, 8.1], "bonds_at_the_saddle": "C–H 1.55 Å", "log10_prefactor": 13.9}, {"step": "C* + N* → CN*", "rev-vdW-DF2": [0.22, 1.32, -1.1, 1.4, 3.1], "r²SCAN+rVV10": [0.23, 1.45, -2.4, 0.3, 2.2], "optB88-vdW": [0.23, 1.33, -1.1, 1.4, 3.1], "RPBE": [0.24, 1.38, -1.7, 0.9, 2.7], "bonds_at_the_saddle": "C–N 2.05 Å", "log10_prefactor": 13.0}, {"step": "CN* + H* → HCN*", "rev-vdW-DF2": [0.42, 0.97, 2.9, 4.7, 5.9], "r²SCAN+rVV10": [0.51, 1.06, 1.9, 3.9, 5.2], "optB88-vdW": [0.43, 1.03, 2.2, 4.1, 5.4], "RPBE": [0.35, 1.03, 2.2, 4.1, 5.4], "bonds_at_the_saddle": "C–H 1.46 Å", "log10_prefactor": 13.2}, {"step": "HCN* → HCN(g)", "rev-vdW-DF2": [3.2, 3.2, -16.6, -10.7, -6.6], "r²SCAN+rVV10": [3.5, 3.5, -19.8, -13.4, -8.9], "optB88-vdW": [3.05, 3.05, -15.0, -9.4, -5.5], "RPBE": [2.45, 2.45, -8.6, -4.1, -1.0], "log10_prefactor": 17.4}, {"step": "C* + O* → CO*", "times": "1/2", "rev-vdW-DF2": [1.35, 1.9, -6.9, -3.4, -0.9], "r²SCAN+rVV10": [1.5, 2.06, -8.6, -4.8, -2.1], "optB88-vdW": [1.36, 1.9, -6.9, -3.4, -0.9], "RPBE": [1.21, 1.83, -6.2, -2.8, -0.4], "bonds_at_the_saddle": "C–O 1.81 Å", "log10_prefactor": 13.3}, {"step": "CO* → CO(g)", "times": "3", "rev-vdW-DF2": [2.23, 2.23, -7.3, -3.2, -0.4], "r²SCAN+rVV10": [2.42, 2.42, -9.3, -4.9, -1.8], "optB88-vdW": [2.12, 2.12, -6.1, -2.3, 0.4], "RPBE": [1.59, 1.59, -0.5, 2.4, 4.4], "log10_prefactor": 16.4}, {"step": "2 H* → H2*", "times": "2", "rev-vdW-DF2": [1.09, 1.13, 1.6, 3.8, 5.3], "r²SCAN+rVV10": [1.22, 1.23, 0.1, 2.6, 4.3], "optB88-vdW": [1.1, 1.15, 1.4, 3.6, 5.1], "RPBE": [1.1, 1.13, 1.5, 3.7, 5.2], "bonds_at_the_saddle": "H–H 1.11 Å", "log10_prefactor": 13.7}, {"step": "H2* → H2(g)", "times": "2", "rev-vdW-DF2": [0.44, 0.44, 10.3, 11.0, 11.5], "r²SCAN+rVV10": [0.57, 0.57, 8.9, 9.9, 10.5], "optB88-vdW": [0.41, 0.41, 10.6, 11.3, 11.8], "RPBE": [0.27, 0.27, 12.1, 12.5, 12.8], "log10_prefactor": 14.9}, {"step": "Mo* → Mo(s)", "reaction_energy_eV": {"rev-vdW-DF2": -0.52, "r²SCAN+rVV10": -0.58, "optB88-vdW": -0.5, "RPBE": -0.5}}]}, {"dose": "O3", "sum": "2 O3(g) + 3/2 C2* → 3 CO2(g)", "steps": [{"step": "O3(g) → 3 O*", "times": "2", "note": "No minimum was found for O3*, whose pieces stand for it.", "rev-vdW-DF2": [-14.05, 0.0, 5.1, 5.0, 5.0], "r²SCAN+rVV10": [-15.09, 0.0, 5.1, 5.0, 5.0], "optB88-vdW": [-14.18, 0.0, 5.1, 5.0, 5.0], "RPBE": [-12.84, 0.0, 5.1, 5.0, 5.0]}, {"step": "C2* + O* → CCO*", "times": "3/2", "values": "as above"}, {"step": "CCO* → CO* + C*", "times": "3/2", "values": "as above"}, {"step": "C* + O* → CO*", "times": "3/2", "values": "as above"}, {"step": "CO* + O* → CO2*", "times": "3", "rev-vdW-DF2": [1.21, 1.62, -5.1, -2.0, 0.1], "r²SCAN+rVV10": [1.28, 1.73, -6.2, -3.0, -0.7], "optB88-vdW": [1.2, 1.6, -4.9, -1.9, 0.2], "RPBE": [1.24, 1.69, -5.8, -2.6, -0.4], "bonds_at_the_saddle": "C–O 1.65 Å", "log10_prefactor": 12.2}, {"step": "CO2* → CO2(g)", "times": "3", "rev-vdW-DF2": [2.07, 2.07, -5.6, -1.8, 0.9], "r²SCAN+rVV10": [2.34, 2.34, -8.4, -4.1, -1.1], "optB88-vdW": [2.05, 2.05, -5.3, -1.5, 1.1], "RPBE": [1.08, 1.08, 5.0, 7.0, 8.3], "log10_prefactor": 16.5}]}]}, "competing_reactions": {"fastest_steps_of_each_reactant_and_ligand": {"MoCp(CO)2(NO)*": [{"step": "MoCp(CO)2(NO)* → MoCp(CO)2* + NO*", "note": "Its top isn't a converged saddle, but is held where a learned potential's was.", "rev-vdW-DF2": [-0.19, 0.59, 8.1, 9.1, 9.9], "r²SCAN+rVV10": [-0.25, 0.64, 7.5, 8.6, 9.5], "optB88-vdW": [-0.11, 0.6, 7.9, 9.0, 9.8], "RPBE": [-0.42, 0.5, 9.0, 9.9, 10.5], "log10_prefactor": 14.3}, {"step": "MoCp(CO)2(NO)* → MoCp(CO)(NO)* + CO*", "values": "as above"}, {"step": "MoCp(CO)2(NO)* → Mo(cyclo[CCHCHCHCH])(CO)2(NO)* + H*", "rev-vdW-DF2": [-0.55, 1.18, 2.0, 3.9, 5.2], "r²SCAN+rVV10": [-0.69, 1.33, 0.4, 2.5, 4.1], "optB88-vdW": [-0.39, 1.32, 0.5, 2.6, 4.2], "RPBE": [-0.39, 1.38, -0.1, 2.1, 3.7], "bonds_at_the_saddle": "C–H 1.51 Å", "log10_prefactor": 14.2}, {"step": "MoCp(CO)2(NO)* → MoCp(CO)2(NO)(g)", "rev-vdW-DF2": [6.31, 6.31, -46.7, -34.9, -26.6], "r²SCAN+rVV10": [7.08, 7.08, -54.8, -41.6, -32.3], "optB88-vdW": [6.07, 6.07, -44.1, -32.7, -24.8], "RPBE": [3.28, 3.28, -14.4, -8.2, -3.9], "log10_prefactor": 20.6}], "H2*": [{"step": "H2* → 2 H*", "rev-vdW-DF2": [-1.09, 0.04, 13.0, 13.1, 13.1], "r²SCAN+rVV10": [-1.22, 0.01, 13.0, 13.1, 13.1], "optB88-vdW": [-1.1, 0.05, 13.0, 13.1, 13.1], "RPBE": [-1.1, 0.03, 13.0, 13.1, 13.1], "bonds_at_the_saddle": "H–H 1.11 Å", "log10_prefactor": 13.4}, {"step": "H2* → H2(g)", "values": "as above"}], "(Cp)*": [{"step": "(Cp)* → cyclo[CCHCHCHCH]* + H*", "rev-vdW-DF2": [-0.28, 0.66, 6.9, 8.0, 8.7], "r²SCAN+rVV10": [-0.35, 0.7, 6.6, 7.7, 8.4], "optB88-vdW": [-0.29, 0.69, 6.7, 7.7, 8.5], "RPBE": [-0.28, 0.68, 6.7, 7.8, 8.6], "bonds_at_the_saddle": "C–H 1.63 Å", "log10_prefactor": 13.8}, {"step": "(Cp)* + O* → cyclo[CCHCHCHCH]* + OH*", "rev-vdW-DF2": [0.5, 1.18, 1.3, 3.3, 4.7], "r²SCAN+rVV10": [0.5, 1.25, 0.5, 2.7, 4.2], "optB88-vdW": [0.49, 1.21, 0.9, 3.0, 4.5], "RPBE": [0.38, 1.09, 2.3, 4.1, 5.4], "bonds_at_the_saddle": "C–H 1.55 Å, H–O 1.20 Å", "log10_prefactor": 13.7}], "CO*": [{"step": "CO* → C* + O*", "rev-vdW-DF2": [-1.35, 0.55, 7.0, 7.9, 8.6], "r²SCAN+rVV10": [-1.5, 0.56, 6.8, 7.8, 8.5], "optB88-vdW": [-1.36, 0.54, 7.1, 8.0, 8.7], "RPBE": [-1.21, 0.62, 6.2, 7.3, 8.1], "bonds_at_the_saddle": "C–O 1.81 Å", "log10_prefactor": 12.8}, {"step": "CO* → CO(g)", "values": "as above"}], "NO*": [{"step": "NO* → N* + O*", "values": "as above"}, {"step": "NO* → NO(g)", "rev-vdW-DF2": [3.62, 3.62, -21.2, -14.6, -9.9], "r²SCAN+rVV10": [3.75, 3.75, -22.6, -15.7, -10.9], "optB88-vdW": [3.57, 3.57, -20.7, -14.1, -9.6], "RPBE": [2.92, 2.92, -13.7, -8.4, -4.7], "log10_prefactor": 17.3}]}, "the_precursor_alone": {"about": "One dose and purge of the precursor on the clean face at 400 °C, in rev-vdW-DF2's simulation.", "gases_given_off_less_taken_up_per_nm2": {"CO(g)": 8.9, "H2(g)": 7.2, "MoCp(CO)2(NO)(g)": -3.0, "N2(g)": 1.1, "HCN(g)": 0.86}, "left_on_each_nm2": {"C2*": 4.2, "C*": 3.1, "O*": 0.2}, "one_of_its_routes": "MoCp(CO)2(NO)(g) → Mo(s) + 3 CO(g) + 5/2 H2(g) + 1/2 N2(g) + 2 C2*", "steps": [{"step": "MoCp(CO)2(NO)(g) → MoCp(CO)2(NO)*", "values": "as above"}, {"step": "MoCp(CO)2(NO)* → MoCp(CO)(NO)* + CO*", "values": "as above"}, {"step": "MoCp(CO)(NO)* → MoCp(CO)* + NO*", "values": "as above"}, {"step": "MoCp(CO)* → Mo(Cp)* + CO*", "values": "as above"}, {"step": "Mo(Cp)* → Mo(cyclo[CCHCHCHCH])* + H*", "values": "as above"}, {"step": "Mo(cyclo[CCHCHCHCH])* → Mo* + cyclo[CCHCHCHCH]*", "values": "as above"}, {"step": "cyclo[CCHCHCHCH]* → CHCHCHCHC*", "values": "as above"}, {"step": "CHCHCHCHC* → CHCHC* + C2H2*", "values": "as above"}, {"step": "CHCHC* → CHC* + CH*", "values": "as above"}, {"step": "C2H2* → CHC* + H*", "values": "as above"}, {"step": "CHC* → C2* + H*", "times": "2", "values": "as above"}, {"step": "NO* → N* + O*", "values": "as above"}, {"step": "CH* → C* + H*", "values": "as above"}, {"step": "C* + O* → CO*", "values": "as above"}, {"step": "CO* → CO(g)", "times": "3", "values": "as above"}, {"step": "2 H* → H2*", "times": "5/2", "values": "as above"}, {"step": "H2* → H2(g)", "times": "5/2", "values": "as above"}, {"step": "2 N* → N2*", "times": "1/2", "rev-vdW-DF2": [1.49, 1.7, -5.1, -2.0, 0.3], "r²SCAN+rVV10": [1.68, 1.91, -7.3, -3.8, -1.3], "optB88-vdW": [1.53, 1.74, -5.5, -2.3, 0.0], "RPBE": [1.61, 1.84, -6.6, -3.2, -0.8], "bonds_at_the_saddle": "N–N 1.72 Å", "log10_prefactor": 13.0}, {"step": "N2* → N2(g)", "times": "1/2", "rev-vdW-DF2": [1.91, 1.91, -3.3, 0.2, 2.6], "r²SCAN+rVV10": [2.03, 2.03, -4.6, -0.9, 1.7], "optB88-vdW": [1.79, 1.79, -2.1, 1.2, 3.5], "RPBE": [0.99, 0.99, 6.4, 8.2, 9.5], "log10_prefactor": 17.0}, {"step": "Mo* → Mo(s)", "values": "as above"}]}, "by_thermodynamics": {"about": "Each reactant's most favourable overall reaction by itself or with the film, whatever its rate, among the calculated solids and this network's gases, by rev-vdW-DF2's free energy at 300 °C.", "MoCp(CO)2(NO)": {"reaction": "33/2 Mo(s) + MoCp(CO)2(NO)(g) → 7 Mo2C(s) + Mo2N(s) + 3/2 MoO2(s) + 5/2 H2(g)", "electronic energy, and free energy at 200, 300 and 400 °C with each gas at 1 bar, in eV": {"rev-vdW-DF2": [-10.91, -11.78, -11.79, -11.84], "r²SCAN+rVV10": [-10.81, -11.68, -11.7, -11.74], "optB88-vdW": [-10.86, -11.73, -11.75, -11.79], "RPBE": [-6.62, -7.49, -7.5, -7.54]}, "agreement": "The functionals agree on the sign at 300 °C, where they differ by up to 4.29 eV, or 40% of its mean size."}, "O3": {"reaction": "3/2 Mo(s) + O3(g) → 3/2 MoO2(s)", "electronic energy, and free energy at 200, 300 and 400 °C with each gas at 1 bar, in eV": {"rev-vdW-DF2": [-10.72, -9.65, -9.43, -9.23], "r²SCAN+rVV10": [-11.53, -10.45, -10.24, -10.03], "optB88-vdW": [-11.21, -10.13, -9.92, -9.71], "RPBE": [-9.26, -8.18, -7.97, -7.76]}, "agreement": "The functionals agree on the sign at 300 °C, where they differ by up to 2.27 eV, or 24% of its mean size."}, "H2": "none"}, "decomposition_in_the_gas": {"method": "Single points in Gaussian bases in our DFT code, on PBE0-D3(BJ) structures, for the single steps that a search with the learned potential OrbMol-v2 found likeliest. Saddles have transition-state theory's rates, and bonds that break without one a ceiling, from rejoining at every collision. The rates are for 10 Pa of the vapour in 100 Pa of N2, and are forward ones alone, so less is lost where the products rejoin. Surfaces, chains and routes of several steps aren't counted, and can be far faster. Against 5 measured rates of silanes' and aluminium alkyls' eliminations at high pressure, the rates were off by a mean factor of 18.1 in ωB97M-V, 19.8 in PBE0-D3(BJ) and 86.0 in r²SCAN-D4. As free-energy barriers, in ωB97M-V, 8 differences between them of over 0.2 eV (0.68 on average) were 29% off, and 100% had the right sign. So ωB97M-V missed our pass mark (tenfold, with differences under 50% off and 85% right in sign). No transition metal's rate was checked, nor the slowing at low pressure. These rates aren't in the simulation.", "MoCp(CO)2(NO)": {"fastest_at_400_°C": "MoCp(CO)2(NO) → MoCp(CO)(NO) + CO", "log10 of a ceiling on the calculated channels' forward rate per second at 200, 300 and 400 °C": {"ωB97M-V": [-3.8, 0.0, 2.7], "PBE0-D3(BJ)": [-7.1, -2.7, 0.4], "r²SCAN-D4": [-8.1, -3.5, -0.3], "ωB97M(2)": [-5.1, -1.0, 1.8], "CCSD(T)": [-4.5, -0.5, 2.2]}}, "O3": {"fastest_at_400_°C": "O3 → O2 + O", "log10 of a ceiling on the calculated channels' forward rate per second at 200, 300 and 400 °C": {"ωB97M-V": [0.5, 1.8, 2.7], "PBE0-D3(BJ)": [0.5, 1.8, 2.7], "r²SCAN-D4": [-1.4, 0.2, 1.4], "ωB97M(2)": [0.3, 1.6, 2.5], "CCSD(T)": [-1.6, 0.1, 1.3]}}, "H2": {"fastest_at_400_°C": "H2 → 2 H", "log10 of a ceiling on the calculated channels' forward rate per second at 200, 300 and 400 °C": {"ωB97M-V": [-39.8, -31.6, -25.8], "PBE0-D3(BJ)": [-38.0, -30.1, -24.5], "r²SCAN-D4": [-39.4, -31.3, -25.6], "ωB97M(2)": [-39.8, -31.6, -25.8], "CCSD(T)": [-40.2, -31.9, -26.1]}}}}, "simulated_growth": {"about": "Simulated every 25 °C. Growth is the metal's atoms a nm² in the last cycle, and counts from 0.15. It's unlimited, as in chemical vapour deposition, if it's over 30 or if a dose of the precursor by itself still deposits over a quarter as much after 200 to 1,900 s of it, on the shared steps, which lack any traps or routes that this cycle's add. That deposit may then still be changing, by tenfold or more. What one reactant deposits otherwise is named at about that share, and etching is a net loss of the metal. Such rates assume an endless supply of gas. Self-limited growth needn't be saturated, since the cycle may clear the residues that stop a reactant by itself. A window is where growth is self-limited, the metal's share of the deposit is within 9 at.% of the film's, the precursor doesn't go on depositing with its residues, and no foreign solid is named. One is named only if it's favoured at the end of every dose (in unlimited growth, of the precursor's), among the elements and the incomplete set of compounds, nearly all binary, that were calculated. The face also has to hold over one atom a nm² of each of its foreign elements, even if only in whole ligands, so a solid may be favoured within a window too. Of several, the one that gains most for each of its atoms is named, though another may be more stable. All four functionals put every checked deposition from a halide, a carbonyl or RuO4 too far uphill, by about half of its enthalpy's mean size, so a lack of growth, or etching, may be false even where they agree.", "doubt": "In the model all sites are alike, and each fragment and top has the best place that was found, so on this face every site can act as the step's edge, and the terraces have no paths of their own. The precursor's carbon has no sink in the model's main runs, so any that stays shuts the face, and limits the growth by assumption. A lack of deposition by the precursor alone, or a window's upper end, is therefore no sign that it's stable. In the other limit, if its carbon can also become graphite with no barrier, which may be too easy, the precursor alone first goes on depositing at 525 °C in rev-vdW-DF2. Only bare C atoms and chains become graphite, so any other fragments can jam the face, and delay that by over 100 K. MoO3 leaves as fast as its vapour pressure in the model allows at 325 to 375 °C in RPBE. That rate is an upper bound, and the pressure can be several powers of ten off, so any etching, onset or end of growth there is unsure. At 175 °C in rev-vdW-DF2; 200 to 225 °C in r²SCAN+rVV10; 200 and 275 °C in optB88-vdW the cycles don't settle, but swing, and their mean is given. Such swings need the model's uniform layer, and may not be real. Up to 400 °C the film is etched as MoO3 in only some functionals (350 °C in RPBE), so that may be their error. At 350 °C that gas's vapour pressure is about 1e-16 Pa in rev-vdW-DF2, 1e-20 Pa in r²SCAN+rVV10, 1e-17 Pa in optB88-vdW and 1e-5 Pa in RPBE. Near or below the simulated amounts of C*, N* and O*, DFT's layers rebuild the face or react, so their saturation is unsure, and a real face may go on reacting. Whether rev-vdW-DF2 has a window rests on which adsorbates are assumed to crowd each other.", "rev-vdW-DF2": {"outcomes": {"50 to 175 °C": "no growth of Mo, with solid MoO2 favoured", "200 °C": "self-limited growth, with solid MoO2 favoured", "225 °C": "no growth of Mo, with solid MoO2 favoured", "250 to 275 °C": "self-limited growth, with solid MoO2 favoured", "300 to 650 °C": "self-limited growth"}, "°C": [100, 150, 200, 250, 300, 350, 400], "Mo in a cycle": [0, 0, 0.35, 1.1, 4.5, 4.7, 4.5], "Mo from the precursor alone, with no sink for its carbon": [0.0052, 0, 0, 0.0078, 0.018, 0, 0], "Mo from the precursor alone, if its residues can form solids, and its carbon graphite, with no barrier": [0.0062, 0.0081, 0.023, 0, 0, 0, 0], "still_changing_in_the_last_cycle": "150 °C", "earlier_cycles_that_did_grow_where_the_last_doesn't,_if_ten_or_more": {"150 °C": 18, "225 °C": 19}, "where_the_layer_swings_from_cycle_to_cycle_so_that_the_last_ones'_mean_is_given": "175 °C", "C left in broken ligands by its first dose": [5.2, 10, 9.6, 9.4, 9.2, 10, 12], "at_175_°C_where_the_cycles_give_no_growth": {"left_on_each_nm2": {"O*": 22, "N*": 13, "H*": 5.5, "NO*": 0.47}}}, "r²SCAN+rVV10": {"outcomes": {"50 to 200 °C": "no growth of Mo, with solid MoO2 favoured", "225 °C": "self-limited growth, with solid MoO2 favoured", "250 °C": "no growth of Mo, with solid MoO2 favoured", "275 to 350 °C": "self-limited growth, with solid MoO2 favoured", "375 to 650 °C": "self-limited growth"}, "°C": [100, 150, 200, 250, 300, 350, 400], "Mo in a cycle": [0, 0.017, 0.076, 0.095, 3.4, 5.3, 5.2], "Mo from the precursor alone, with no sink for its carbon": [0, 0.021, 0, 0, 0, 0.018, 0], "Mo from the precursor alone, if its residues can form solids, and its carbon graphite, with no barrier": [0, 0.028, 0.01, 0.026, 0.014, 0.011, 0.016], "still_changing_in_the_last_cycle": "150 to 175 °C", "earlier_cycles_that_did_grow_where_the_last_doesn't,_if_ten_or_more": {"175 °C": 25, "250 °C": 13}, "where_the_layer_swings_from_cycle_to_cycle_so_that_the_last_ones'_mean_is_given": "200 to 225 °C", "C left in broken ligands by its first dose": [5.7, 7.0, 10, 9.6, 9.5, 9.8, 10], "at_200_°C_where_the_cycles_give_no_growth": {"left_on_each_nm2": {"O*": 22, "N*": 13, "H*": 8.4, "NO*": 0.48}}}, "optB88-vdW": {"outcomes": {"50 to 175 °C": "no growth of Mo, with solid MoO2 favoured", "200 °C": "self-limited growth, with solid MoO2 favoured", "225 °C": "no growth of Mo, with solid MoO2 favoured", "250 to 300 °C": "self-limited growth, with solid MoO2 favoured", "325 to 650 °C": "self-limited growth"}, "°C": [100, 150, 200, 250, 300, 350, 400], "Mo in a cycle": [0, 0, 0.26, 0.27, 4.8, 5.0, 5.0], "Mo from the precursor alone, with no sink for its carbon": [0.013, 0, 0, 0.0066, 0.013, 0, 0], "Mo from the precursor alone, if its residues can form solids, and its carbon graphite, with no barrier": [0.015, 0, 0, 0.021, 0.0089, 0.035, 0.03], "where_the_layer_swings_from_cycle_to_cycle_so_that_the_last_ones'_mean_is_given": "200 and 275 °C", "C left in broken ligands by its first dose": [5.7, 10, 9.4, 9.4, 8.9, 9.7, 11], "at_175_°C_where_the_cycles_give_no_growth": {"left_on_each_nm2": {"O*": 22, "NO*": 5.4, "H*": 3.6, "N*": 2.5}, "most_limiting_step": "The face is still slowly filling with N and O, of which the doses remove less than they bring."}}, "RPBE": {"outcomes": {"50 to 225 °C": "no growth of Mo, with solid Mo4O11 favoured", "250 to 275 °C": "self-limited growth, with solid Mo4O11 favoured", "300 °C": "no growth of Mo, with solid Mo4O11 favoured", "325 °C": "self-limited growth", "350 °C": "etching", "375 to 400 °C": "no growth of Mo", "425 to 500 °C": "etching", "525 °C": "no growth of Mo", "550 to 650 °C": "self-limited growth"}, "°C": [100, 150, 200, 250, 300, 350, 400], "Mo in a cycle": [0, 0, 0.015, 0.23, 0.056, -0.37, 0.034], "Mo from the precursor alone, with no sink for its carbon": [0, 0, 0, 0, 0.016, 0, 0], "Mo from the precursor alone, if its residues can form solids, and its carbon graphite, with no barrier": [0, 0, 0, 0, 0.027, 0.025, 0.63], "still_changing_in_the_last_cycle": "275 to 300 °C", "earlier_cycles_that_did_grow_where_the_last_doesn't,_if_ten_or_more": {"150 °C": 11, "225 °C": 11, "300 °C": 35}, "C left in broken ligands by its first dose": [1.1, 2.2, 3.0, 3.6, 4.1, 6.4, 8.0], "at_225_°C_where_the_cycles_give_no_growth": {"left_on_each_nm2": {"N*": 7.7, "MoO3*": 3.7, "O*": 2.2, "NO*": 0.39}, "most_limiting_step": "2 N* → N2*, in the dose and purge of MoCp(CO)2(NO). Its barrier on the bare face is 1.84 eV. Made ten times faster both ways, it raises the growth a few cycles later from 0.072 to 0.28, the most of 45 tried that pile up no residue. Over the last 20 of 200 more cycles the mean growth is 0.23 with that haste, and 0.07 without."}}, "rev-vdW-DF2, if every adsorbate crowds every other": {"50 to 75 °C": "no growth of Mo, with solid MoO2 favoured", "100 to 200 °C": "no growth of Mo, with solid C favoured", "225 to 350 °C": "no growth of Mo, with solid MoO2 favoured", "375 °C": "no growth of Mo, with solid MoO2 favoured; the precursor by itself deposits more if its residues can form MoC", "400 °C": "self-limited growth, with solid MoC favoured", "425 °C": "self-limited growth", "450 to 650 °C": "no growth of Mo, with solid MoO2 favoured; the precursor by itself deposits more if its residues can form MoC"}}, "one_simulated_cycle": {"about": "Cycle 5 of rev-vdW-DF2's simulation at 350 °C, on each nm². Only the largest amounts are given.", "doses": [{"dose": "MoCp(CO)2(NO)", "gases_given_off_less_taken_up": {"CO(g)": 15, "H2(g)": 11, "MoCp(CO)2(NO)(g)": -4.7, "CO2(g)": 2.9, "HCN(g)": 1.8, "N2(g)": 1.5, "CpH(g)": 0.0056}, "left_after_its_purge": {"O*": 13, "C2*": 5.6, "C*": 1.6, "MoO2*": 0.23, "N*": 0.18}}, {"dose": "O3", "gases_given_off_less_taken_up": {"O2(g)": 23000000, "O3(g)": -15000000, "CO2(g)": 12, "CO(g)": 0.94}, "left_after_its_purge": {"O*": 21, "MoO3*": 0.23, "N*": 0.21}}, {"dose": "H2", "gases_given_off_less_taken_up": {"H2(g)": -1.4, "H2O(g)": 1.4}, "left_after_its_purge": {"O*": 19, "MoO3*": 0.22, "N*": 0.21}}]}, "simulated_window_up_to_400_°C": {"rev-vdW-DF2": "300 to 400 °C", "r²SCAN+rVV10": "375 to 400 °C", "optB88-vdW": "325 to 400 °C", "RPBE": "325 °C", "agreement": "All have one, but no temperature is in all of them.", "rev-vdW-DF2, if every adsorbate crowds every other": "none", "what the precursor's own deposition leaves of each window if its carbon can also become graphite with no barrier": {"rev-vdW-DF2": "300 to 400 °C", "r²SCAN+rVV10": "375 to 400 °C", "optB88-vdW": "325 to 400 °C", "RPBE": "325 °C"}, "caveat": "Within rev-vdW-DF2's window, a long dose of the precursor by itself favours solid C. It might go on decomposing on that solid, which the model can't show, so a real window may end far lower.", "solids_within_a_cycle": "At 350 °C rev-vdW-DF2 favours solid C after MoCp(CO)2(NO), by 0.80 eV an atom; and MoO2 after O3, by 1.69 eV an atom; and MoO2 after H2, by 0.41 eV an atom. The model keeps such atoms on top, for another dose to remove, so a real film may be less pure, or that solid.", "self-limited growth, without the window's other conditions": {"rev-vdW-DF2": "200 and 250 to 400 °C", "r²SCAN+rVV10": "225 and 275 to 400 °C", "optB88-vdW": "200 and 250 to 400 °C", "RPBE": "250 to 275 and 325 °C"}}}